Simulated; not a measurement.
{"material": "HfO2 with Er on 12.5% of the cation sites and compensating vacancies on 3.12% of the O sites, stress-free", "series": ["HfO2 with 4 X on cation sites and 2 anion vacancies, in a cell of 32 formula units, stress-free: the element X changes", "HfO2 with 2n Er on cation sites and n anion vacancies, in a cell of 32 formula units, stress-free: the number n changes", "Fluorite oxides with 4 Er on cation sites and 2 anion vacancies, in a cell of 32 formula units, stress-free: the host changes"], "method": "Plane-wave PAW DFT in our DFT code, with static nuclei, in a neutral periodic cell of 32 formula units, Hf28Er4O62. Structures were searched with the learned potential PET-MAD, which also proposed the steps, and relaxed on r²SCAN+rVV10's forces at the k-point (¼, ¼, ¼). Values in r²SCAN, PBEsol and LDA are each relaxed again in that functional, on its own lattice, and HSE06's are single points on the r²SCAN+rVV10 structures. Energies, gaps and charges are taken on four k-points that include Γ, after a search for lower electronic states, which also tries spin in the main method, and in the others if the gap is narrow. A gap is between the last filled and the first empty level there, a defect's included. The smooth cutoff is centred at 570 eV, or 510 eV in HSE06. The cell's edges are free and its angles held, but for the monoclinic phase's own. The polar phase's long axis is a, its polar and spacer layers alternate along b, and its polar axis is c. Space groups are those of the pure oxides. Each phase was tested for a plateau by relaxing its atoms further, towards 0.001 eV/Å, and then its cell if they moved, and any fall of over 0.5 meV per formula unit was kept. The cations are in one fixed quasi-random arrangement. The 4f shell of Er is held in the core. Coordinations are Hoppe's effective ones, with their weighted bond lengths. PET-MAD tried each compensating vacancy or guest anion on each site in turn, separately in each stress-free phase. With several such vacancies that reaches only a few of their arrangements, so a phase's lowest one may lie several to tens of meV per formula unit under the one that is given. The search for the tetragonal phase leans against forms in which Hf and Zr lose their eighth bond, and of two searches for a sevenfold phase, one that keeps it whole is preferred to one that half collapses. Two cells' levels are lined up by the mean electrostatic potential at their O atoms. There is no vibrational, surface or interface energy.", "known_errors": ["The checks against measurements give mean differences, for r²SCAN+rVV10 unless another method is named. Our marks were set beforehand. A value's is in brackets, and changes between compositions or stresses have to be within 50% of their size, with 80% going the right way.", "The polar phase's lattice constants, against measured ones of HfO2 with Ce, Y or Zr and of ZrO2: 0.6% off on 16 values (mark 1%). This met our marks.", "The HSE06 gap, against a film of Hf0.5Zr0.5O2: 6% too high on 1 value (mark 10%). This met our marks.", "The tetragonal phase's energy over the monoclinic's at 0 K, against the heats of that change in hot HfO2 and ZrO2: 28% too high on 2 values (mark 30%); the change is 98% off. This missed our marks.", "Whether the dopants with which one lab found a high remanent polarisation (Y, La, Sr, Ba, Nd, Sm and Er) favour polar over monoclinic HfO2, at 6.25%, more than those with a low one (Al, Ga, In, Mg, Co and Ni): 42 of 42 pairs go the right way. This met our marks. The order within either group wasn't tested.", "Which way HfO2's phases move with more Y, Sr, Ba, Mg or Ce, against experiment: 5 of 6 go the right way. This met our marks. The wrong one is Mg's.", "Other dopants weren't checked, nor the effects of vacancies or strain.", "VASP's r²SCAN+rVV10 differs by 6% on 23 energies (of 36 meV per formula unit on average).", "In undoped crystals, on 33 energies (of 47 meV per formula unit on average), the differences from the RPA are 6% for r²SCAN+rVV10, 33% for r²SCAN, 13% for PBEsol, 35% for LDA and 50% for HSE06.", "A doped cell's stress-free phases are searched twice, the second time harder. So a lower form may remain.", "Another quasi-random arrangement of the dopants changed 84 energies between phases by 24% on average, and 28 meV per formula unit at most."], "doubts": ["Some of these results are doubtful; see the notes after them."], "energy_over_the_polar_phase_meV_per_formula_unit": {"monoclinic (P2₁/c)": {"r²SCAN+rVV10": -20.5, "r²SCAN": -36.3, "PBEsol": -34.7, "LDA": -22.4, "HSE06": -44.2, "methods_agree_on_the_sign": "yes"}, "antipolar orthorhombic (Pbca)": {"r²SCAN+rVV10": -5.1, "r²SCAN": -3.3, "PBEsol": -3.1, "LDA": -3.0, "HSE06": -1.6, "methods_agree_on_the_sign": "too close to tell"}, "tetragonal (P4₂/nmc)": {"r²SCAN+rVV10": -6.8, "r²SCAN": -0.8, "PBEsol": -6.3, "LDA": -18.1, "HSE06": -5.5, "methods_agree_on_the_sign": "too close to tell"}}, "lowest_of_these": {"r²SCAN+rVV10": "monoclinic", "r²SCAN": "monoclinic", "PBEsol": "monoclinic", "LDA": "monoclinic", "HSE06": "monoclinic"}, "r²SCAN+rVV10_over_the_polar_phase_in_two_other_quasi_random_arrangements_searched_once_meV_per_formula_unit": [{"monoclinic": -19.7, "antipolar": -28.1, "tetragonal": -21.9}, {"monoclinic": -28.5, "antipolar": -10.1, "tetragonal": -15.7}], "changes": {"from": "HfO2, stress-free", "the monoclinic (P2₁/c) phase's energy over the polar phase's, in meV per formula unit": {"r²SCAN+rVV10": 23.7, "r²SCAN": 25.4, "PBEsol": 26.1, "LDA": 27.2, "HSE06": 25.1, "methods_agree_on_the_sign": "yes"}, "the antipolar orthorhombic (Pbca) phase's energy over the polar phase's, in meV per formula unit": {"r²SCAN+rVV10": 14.7, "r²SCAN": 12.7, "PBEsol": 13.6, "LDA": 15.6, "HSE06": 11.8, "methods_agree_on_the_sign": "yes"}, "the tetragonal (P4₂/nmc) phase's energy over the polar phase's, in meV per formula unit": {"r²SCAN+rVV10": -88.1, "r²SCAN": -83.5, "PBEsol": -81.6, "LDA": -86.4, "HSE06": -82.7, "methods_agree_on_the_sign": "yes"}, "the polar phase's gap, in eV": {"r²SCAN+rVV10": -0.71, "r²SCAN": -0.66, "PBEsol": -0.56, "LDA": -0.55, "HSE06": -0.73, "methods_agree_on_the_sign": "yes"}, "the polar phase's last filled and first empty levels, in eV": {"HSE06": [0.03, -0.7]}}, "phases": {"polar orthorhombic (Pca2₁)": {"search": "PET-MAD relaxed 171 starts, of which 165 kept this phase, and r²SCAN+rVV10 refined 18.", "r²SCAN+rVV10": {"a_b_c_A": [5.241, 5.053, 5.104], "volume_per_cation_site_A3": 33.79, "by_element": {"Er": {"coordination": 6.8, "bond_A": 2.277, "bader_charge_e": 2.21}, "Hf": {"coordination": 6.5, "bond_A": 2.124, "bader_charge_e": 2.72}, "O": {"coordination": 3.4, "bond_A": 2.136, "bader_charge_e": -1.37}}, "mean_anion_shifts_from_fluorite_A": {"tetragonal_along_a": 0.309, "polar_along_c": 0.242, "antipolar_along_c": 0.24}, "rms_shift_from_the_pure_phase_A": 0.18}, "r²SCAN": {"a_b_c_A": [5.259, 5.065, 5.119]}, "PBEsol": {"a_b_c_A": [5.237, 5.052, 5.101]}, "LDA": {"a_b_c_A": [5.185, 5.013, 5.057]}, "gap_eV": {"r²SCAN+rVV10": 4.27, "r²SCAN": 4.32, "PBEsol": 3.82, "LDA": 3.82, "HSE06": 5.41}, "lowest_sites_found": [{"what": "anion vacancy", "bonded_sites": ["Er", "Hf", "Hf"], "nearest_dopant_A": 2.0, "nearest_vacancy_A": 5.8}, {"what": "anion vacancy", "bonded_sites": ["Hf", "Hf", "Hf"], "nearest_dopant_A": 3.4, "nearest_vacancy_A": 5.8}]}, "monoclinic (P2₁/c)": {"search": "PET-MAD relaxed 171 starts, of which 170 kept this phase, and r²SCAN+rVV10 refined 18.", "r²SCAN+rVV10": {"a_b_c_A": [5.295, 5.138, 5.195], "angles_deg": [90.0, 90.0, 99.0], "volume_per_cation_site_A3": 34.9, "by_element": {"Er": {"coordination": 6.6, "bond_A": 2.263, "bader_charge_e": 2.21}, "Hf": {"coordination": 6.5, "bond_A": 2.12, "bader_charge_e": 2.71}, "O": {"coordination": 3.4, "bond_A": 2.132, "bader_charge_e": -1.37}}}, "r²SCAN": {"a_b_c_A": [5.32, 5.159, 5.2], "angles_deg": [90.0, 90.0, 99.2]}, "PBEsol": {"a_b_c_A": [5.3, 5.143, 5.191], "angles_deg": [90.0, 90.0, 99.4]}, "LDA": {"a_b_c_A": [5.248, 5.097, 5.151], "angles_deg": [90.0, 90.0, 99.3]}, "gap_eV": {"r²SCAN+rVV10": 4.16, "r²SCAN": 4.2, "PBEsol": 3.67, "LDA": 3.63, "HSE06": 5.27}, "last_filled_and_first_empty_levels'_shifts_from_the_polar_phase_eV": {"HSE06": [-0.02, -0.16]}, "lowest_sites_found": [{"what": "anion vacancy", "bonded_sites": ["Er", "Hf", "Hf"], "nearest_dopant_A": 2.1, "nearest_vacancy_A": 5.5}, {"what": "anion vacancy", "bonded_sites": ["Hf", "Hf", "Hf"], "nearest_dopant_A": 3.6, "nearest_vacancy_A": 5.5}]}, "antipolar orthorhombic (Pbca)": {"search": "PET-MAD relaxed 179 starts, of which 179 kept this phase, and r²SCAN+rVV10 refined 18.", "r²SCAN+rVV10": {"a_b_c_A": [5.24, 5.037, 5.105], "volume_per_cation_site_A3": 33.69, "by_element": {"Er": {"coordination": 6.7, "bond_A": 2.273, "bader_charge_e": 2.21}, "Hf": {"coordination": 6.6, "bond_A": 2.125, "bader_charge_e": 2.72}, "O": {"coordination": 3.4, "bond_A": 2.136, "bader_charge_e": -1.37}}}, "r²SCAN": {"a_b_c_A": [5.252, 5.052, 5.12]}, "PBEsol": {"a_b_c_A": [5.237, 5.036, 5.103]}, "LDA": {"a_b_c_A": [5.192, 4.994, 5.058]}, "gap_eV": {"r²SCAN+rVV10": 4.33, "r²SCAN": 4.41, "PBEsol": 3.86, "LDA": 3.84, "HSE06": 5.46}, "last_filled_and_first_empty_levels'_shifts_from_the_polar_phase_eV": {"HSE06": [-0.08, -0.04]}, "lowest_sites_found": [{"what": "anion vacancy", "bonded_sites": ["Er", "Hf", "Hf"], "nearest_dopant_A": 2.0, "nearest_vacancy_A": 5.2}, {"what": "anion vacancy", "bonded_sites": ["Hf", "Hf", "Hf"], "nearest_dopant_A": 3.5, "nearest_vacancy_A": 5.2}]}, "tetragonal (P4₂/nmc)": {"search": "PET-MAD relaxed 179 starts, of which 179 kept this phase, and r²SCAN+rVV10 refined 18.", "r²SCAN+rVV10": {"a_b_c_A": [5.099, 5.102, 5.121], "volume_per_cation_site_A3": 33.31, "by_element": {"Er": {"coordination": 7.8, "bond_A": 2.325, "bader_charge_e": 2.23}, "Hf": {"coordination": 6.7, "bond_A": 2.135, "bader_charge_e": 2.73}, "O": {"coordination": 3.5, "bond_A": 2.154, "bader_charge_e": -1.38}}, "rms_shift_from_the_pure_phase_A": 0.26, "share_of_Hf_and_Zr_with_eight_bonds_of_those_that_vacancies_allow": 0.67}, "r²SCAN": {"a_b_c_A": [5.113, 5.111, 5.143]}, "PBEsol": {"a_b_c_A": [5.098, 5.096, 5.122]}, "LDA": {"a_b_c_A": [5.05, 5.051, 5.067]}, "gap_eV": {"r²SCAN+rVV10": 4.84, "r²SCAN": 4.89, "PBEsol": 4.32, "LDA": 4.26, "HSE06": 6.01}, "last_filled_and_first_empty_levels'_shifts_from_the_polar_phase_eV": {"HSE06": [0.01, 0.6]}, "lowest_sites_found": [{"what": "anion vacancy", "bonded_sites": ["Hf", "Hf", "Hf", "Hf"], "nearest_dopant_A": 4.2, "nearest_vacancy_A": 6.3}, {"what": "anion vacancy", "bonded_sites": ["Hf", "Hf", "Hf", "Hf"], "nearest_dopant_A": 4.2, "nearest_vacancy_A": 6.3}]}, "non-polar orthorhombic (Pbcn)": {"search": "PET-MAD relaxed 395 starts, of which 142 kept this phase, and r²SCAN+rVV10 refined 18.", "not_found": "In r²SCAN+rVV10 it relaxed to a structure nearer to the tetragonal phase. It ended 0.32 Å rms from the pure tetragonal phase, with 2 atoms over 0.7 Å from its sites, and 21% of the way to the antipolar phase. That end lies at +18.8 meV per formula unit from the polar phase."}}, "r²SCAN+rVV10_structure_of_the_polar_phase": {"cell_A": [[10.482, 0.0, 0.0], [0.0, 10.107, 0.0], [0.0, 0.0, 10.208]], "fractional_positions": {"Er": "0.0150 0.0040 0.9993; 0.2372 0.5181 0.2702; 0.5026 0.5129 0.4991; 0.4856 0.7438 0.7508", "Hf": "0.0168 0.0097 0.4940; 0.9849 0.2430 0.2454; 0.9815 0.2420 0.7511; 0.0203 0.5068 0.0033; 0.0081 0.5054 0.5058; 0.9828 0.7415 0.2485; 0.9797 0.7386 0.7503; 0.2353 0.0106 0.2495; 0.2358 0.0077 0.7403; 0.2596 0.2295 0.9820; 0.2649 0.2435 0.4995; 0.2316 0.5083 0.7513; 0.2653 0.7397 0.0005; 0.2408 0.7461 0.5161; 0.5187 0.0071 0.0010; 0.5234 0.0222 0.5181; 0.5034 0.2349 0.2554; 0.4879 0.2478 0.7573; 0.5173 0.5067 0.9927; 0.4908 0.7375 0.2317; 0.7389 0.0043 0.2500; 0.7387 0.0081 0.7526; 0.7678 0.2424 0.0010; 0.7710 0.2447 0.4972; 0.7309 0.5080 0.2489; 0.7326 0.5099 0.7466; 0.7689 0.7354 0.9940; 0.7618 0.7398 0.4965", "O": "0.1422 0.1491 0.1230; 0.1203 0.1510 0.3718; 0.1346 0.1414 0.6185; 0.1239 0.1453 0.8624; 0.0800 0.4029 0.1778; 0.1765 0.4150 0.4555; 0.0628 0.4094 0.6882; 0.1862 0.4058 0.9338; 0.1296 0.6532 0.1267; 0.1040 0.6463 0.3844; 0.1215 0.6406 0.6323; 0.1157 0.6393 0.8774; 0.0712 0.9098 0.1897; 0.1849 0.9137 0.4217; 0.0786 0.8965 0.6614; 0.1891 0.8962 0.9048; 0.3855 0.1380 0.1266; 0.3778 0.0941 0.3798; 0.3886 0.1257 0.6261; 0.3685 0.0962 0.8727; 0.3937 0.3572 0.3708; 0.3203 0.3466 0.6734; 0.4270 0.3379 0.9315; 0.3878 0.6005 0.1267; 0.3676 0.6734 0.3815; 0.3592 0.6124 0.6277; 0.3638 0.6012 0.8808; 0.3236 0.8507 0.1749; 0.3401 0.8733 0.6334; 0.4350 0.8384 0.9445; 0.6411 0.1389 0.1274; 0.6233 0.1420 0.3802; 0.6375 0.1516 0.6253; 0.6158 0.1435 0.8776; 0.5628 0.4022 0.1671; 0.6726 0.3963 0.4142; 0.5668 0.4109 0.6857; 0.6816 0.4036 0.9241; 0.6334 0.6399 0.1191; 0.6156 0.6476 0.3636; 0.6358 0.6437 0.6193; 0.6252 0.6388 0.8755; 0.5668 0.9139 0.1808; 0.6593 0.9000 0.4263; 0.5751 0.9240 0.6814; 0.6826 0.9083 0.9297; 0.8817 0.1096 0.1307; 0.8676 0.1041 0.3766; 0.8877 0.1041 0.6247; 0.8626 0.1132 0.8728; 0.8202 0.3451 0.1767; 0.9320 0.3408 0.4235; 0.8193 0.3436 0.6712; 0.9364 0.3377 0.9321; 0.8833 0.6043 0.1242; 0.8604 0.6031 0.3749; 0.8784 0.6076 0.6247; 0.8694 0.5965 0.8732; 0.8174 0.8400 0.1731; 0.9239 0.8455 0.4237; 0.8190 0.8428 0.6743; 0.9264 0.8317 0.9190"}}, "notes_on_the_results": {"doubts": ["The cell that is listed as tetragonal is so only on average. It has distorted with the cell's own period, and only 67% of the Hf and Zr that could have eight bonds keep them. An undistorted tetragonal phase would lie higher."]}, "run_times": ["one phase's search with PET-MAD, and its r²SCAN+rVV10 relaxations in our DFT code, 3 runs (94 atoms): 1,059 to 1,769 s each on 4 vCPUs (AMD EPYC).", "one phase's search with PET-MAD, and its r²SCAN+rVV10 relaxations in our DFT code, 17 runs (94 atoms): 788 to 10,468 s each on 8 vCPUs (AMD EPYC, Intel Xeon).", "tighter r²SCAN+rVV10 relaxations of the phases in our DFT code, 12 runs (94 atoms): 60 to 644 s each on 8 vCPUs (AMD EPYC, Intel Xeon).", "r²SCAN+rVV10 single points in our DFT code, with a search for lower electronic states and Bader charges (94 atoms): 1,860 s on 16 vCPUs (Intel Xeon).", "the phases, bands and saddle relaxed again in r²SCAN, in our DFT code, with steps from PET-MAD (94 atoms): 2,115 s on 8 vCPUs (AMD EPYC).", "tighter r²SCAN relaxations of the phases in our DFT code (94 atoms): 392 s on 8 vCPUs (AMD EPYC).", "r²SCAN single points in our DFT code, with a search for lower electronic states (94 atoms): 542 s on 16 vCPUs (Intel Xeon).", "the phases, bands and saddle relaxed again in PBEsol, in our DFT code, with steps from PET-MAD (94 atoms): 1,327 s on 8 vCPUs (AMD EPYC).", "tighter PBEsol relaxations of the phases in our DFT code (94 atoms): 411 s on 8 vCPUs (Intel Xeon).", "PBEsol single points in our DFT code, with a search for lower electronic states (94 atoms): 230 s on 16 vCPUs (AMD EPYC).", "the phases, bands and saddle relaxed again in LDA, in our DFT code, with steps from PET-MAD (94 atoms): 3,557 s on 8 vCPUs (Intel Xeon).", "tighter LDA relaxations of the phases in our DFT code (94 atoms): 146 s on 8 vCPUs (AMD EPYC).", "LDA single points in our DFT code, with a search for lower electronic states (94 atoms): 639 s on 16 vCPUs (Intel Xeon).", "HSE06 single points in our DFT code, with a search for lower electronic states (94 atoms): 4,903 s on 16 vCPUs (Intel Xeon).", "r²SCAN+rVV10 single points in our DFT code, with a search for lower electronic states, 2 runs (94 atoms): 175 to 245 s each on 16 vCPUs (Intel Xeon, Intel Xeon 6975P-C).", "HSE06 single points in our DFT code, with a search for lower electronic states (94 atoms): 15 s on one H100."]}